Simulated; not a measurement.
{"formula": "RhPtGe2", "space_group": "P2_1/m", "property": "orbital make-up of the electronic states", "method": {"name": "r²SCAN, with Löwdin's projections of the states", "program": "our DFT code", "known_error": "In our tests on 61 crystals, our DFT code and VASP agreed within 0.05 eV on a centre and 1 point on a share nine times in ten, but another choice of orbitals often changes a share by 10 to 60% of itself, and typically moves a centre by 0.1 eV, or by 0.3 for an early metal's d and 0.7 for a metal's p."}, "notes": ["Our DFT code projects the states on free atoms' orbitals, made orthogonal by Löwdin's method, and our own script averages over energy, so counts and shares are approximate.", "A shell's centre is the mean energy of the middle 80% of its filled states, over all its element's atoms, and its marks are the means around their 10% and 90% points. Its count includes its share of the bonds, so a formally empty shell has one too.", "Energies are from the Fermi level, and states are counted down to −12 eV, or −17 for Ge 4s and Ge 4p. A shell may have gaps between its marks, so its centre is a mean and needn't be a level. Weight in a distant band can pull a mark far out, and the centre too.", "Densities of states are of both spins, and are converged to about 5%, except beside narrow peaks and in dips. Those at the Fermi level are averaged over about 0.1 eV, so beside a steep edge they take in its tail.", "The rest of the states lies in shells that aren't named, such as most elements' outer s, or in no orbital, as between the atoms. Most metals' empty p shells aren't projected on, so their neighbours' counts and shares take in part of that weight.", "These states are calculated without spin–orbit coupling, which would split Pt 5d."], "structure": {"cell": {"a": 5.542, "b": 3.631, "c": 6.257, "beta": 90.32}, "sites": [["Rh", "2e", 0.0001, 0.25, 0.3005], ["Pt", "2e", 0.5009, 0.25, 0.2031], ["Ge", "2e", 0.1798, 0.25, 0.9198], ["Ge", "2e", 0.7006, 0.25, 0.5831]], "relaxed_in": "r²SCAN", "starting_structure": "a calculated one from the Open Quantum Materials Database"}, "values": {"filled_shells": {"Rh 4d": {"electrons_per_atom": 8.4, "centre_eV": -3.06, "lower_mark_eV": -5.7, "upper_mark_eV": -1.3}, "Pt 5d": {"electrons_per_atom": 8.9, "centre_eV": -4.19, "lower_mark_eV": -6.5, "upper_mark_eV": -2.1}, "Ge 4s": {"electrons_per_atom": 1.4, "centre_eV": -9.31, "lower_mark_eV": -11.5, "upper_mark_eV": -3.4}, "Ge 4p": {"electrons_per_atom": 2.6, "centre_eV": -4.22, "lower_mark_eV": -7.8, "upper_mark_eV": -1.0}}, "states_at_the_fermi_level_per_eV_per_atom": 0.14, "mean_states_per_eV_per_atom_in_ranges_from_the_fermi_level": {"−1.5 to 0 eV": 0.44, "−0.3 to 0 eV": 0.15, "0 to 0.3 eV": 0.17, "0 to 1.5 eV": 0.31}, "shares_at_the_fermi_level_percent": {"Ge 4p": 41, "Rh 4d": 29, "Pt 5d": 16, "Ge 4s": 8, "the rest": 6}, "states_at_the_fermi_level_per_eV_per_atom_of_its_element": {"Rh 4d": 0.16, "Pt 5d": 0.087, "Ge 4s": 0.023, "Ge 4p": 0.11}}, "ground_state": {"method": "r²SCAN", "program": "our DFT code", "energy_above_hull_meV_per_atom": 0, "magnetic_order": "none"}, "notes_on_the_results": {"notes": ["Within 1.5 eV of the Fermi level the density of states, per eV and atom and averaged over about 0.1 eV, is highest (0.77) at −1.35 eV. Within 1.5 eV of the Fermi level it is lowest (0.14) at the Fermi level."]}, "run_times": {"this_property": ["Our DFT code, r²SCAN single point with density of states (8 atoms, 420 k-points, 2,376-point k-mesh for the density of states): 28 s on 16 vCPUs (AMD EPYC)."]}}